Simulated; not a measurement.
{"material": "PdS₂ on ZrS₂", "family": "stacked monolayers of transition-metal dichalcogenides", "design": {"first": "ZrS2", "second": "PdS2"}, "what": "The band offsets of one monolayer on another. The barrier for an electron is the second sheet's conduction edge less the first's, and for a hole the first's valence edge less the second's. Where a sheet's two faces are of different elements, the one named last faces the other sheet. A polar sheet's free structure may be given either way up. No sheet's stability was tested. Structures are Cartesian, in Å.", "method": "The programs are VASP 6.6.1 (our patched build r9) and our DFT code, both without spin polarisation. Each free sheet is relaxed in r²SCAN+rVV10 in VASP, within its structure type, after a rough relaxation in PBEsol. Its band edges against the vacuum are from HSE06 in VASP, plus a shift by spin–orbit coupling. Its r²SCAN edges, which are given for comparison, are also VASP's, without the coupling. For ZrS₂, the spin–orbit shift is from r²SCAN in VASP. For PdS₂, the spin–orbit shift is from r²SCAN in VASP. A slightly strained common cell gives the spacing, the binding and the dipole that joining makes, which is added to the offsets. The stack is relaxed in r²SCAN+rVV10 in VASP, with no dipole correction, and then in our DFT code, with a dipole correction, to forces of 0.03 eV/Å. Its binding and dipole are from single points in r²SCAN+rVV10 in our DFT code, with a dipole correction and without spin–orbit coupling. The common cell stands for a twisted or incommensurate stack, on which the spacing and binding depend. The sheets' mixing of states and screening of each other are left out, as are excitons, and an alloy is one ordered cell. The check against measurements used only VASP, with spin–orbit shifts from r²SCAN, so the steps in our DFT code are untested against measurement.", "check_against_measurements": {"summary": "Five measured barriers for electrons, all between dichalcogenides of Mo, W or Pt, were missed by 0.07 eV on average, and the difference between two that share a sheet by 0.13 eV, against 0.29 for predicting no change. Three are differences of excitons' energies that neglect their binding, so are probably too small (Baranowski 2017, Catanzaro 2023, Zhao 2024), one is converted from a valence offset (Li 2021, with Goryca 2019's gaps), and the only one from tunnelling spectra was missed by 0.26 eV (Zhang 2025). No polar sheet, no sheet of Zr, Hf or Pd, and no gap or binding energy was checked.", "properties": {"barrier for electrons": {"bar": "missed, with only five measured junctions and four independent changes, where it asks for six of each (their error in a change was 0.13 eV, against 0.29 for predicting none)", "least_change_taken_as_resolved": "0.3 eV"}}, "failed": {"barrier for holes": "an error in a change of 1.12 eV, against a bar of 0.35 and 1.07 for predicting no change, mostly through three doubtful measurements among nine"}}, "first": {"name": "ZrS2", "formula": "ZrS2", "structure_type": "octahedra, like CdI₂", "edges_against_the_facing_vacuum_eV": {"r2SCAN": {"valence": -6.782, "conduction": -5.244}, "HSE06": {"valence": -7.099, "conduction": -5.074}, "HSE06_with_spin_orbit_shift": {"valence": -7.056, "conduction": -5.076}}, "edges_in_this_cell's_zone": ["Γ", "M"], "gap_eV": 1.981, "least_direct_gap_eV": 2.562, "vacuum_rise_from_far_to_facing_side_eV": -0.0, "before_relaxing": {"symbols": ["S", "Zr", "S"], "cell": [[3.6751, 0.0, 0.0], [-1.83755, 3.18273, 0.0], [0.0, 0.0, 16.900193]], "positions": [[-0.0, 2.12182, 7.0], [0.0, 0.0, 8.450097], [1.83755, 1.06091, 9.900193]]}, "relaxed": {"symbols": ["S", "Zr", "S"], "cell": [[3.678316, 0.0, 0.0], [-1.839158, 3.185515, 0.0], [0.0, 0.0, 16.88292]], "positions": [[-0.0, 2.123677, 7.0], [-0.0, 0.0, 8.44146], [1.839158, 1.061838, 9.88292]]}}, "second": {"name": "PdS2", "formula": "PdS2", "structure_type": "pentagons, like PdSe₂", "edges_against_the_facing_vacuum_eV": {"r2SCAN": {"valence": -5.717, "conduction": -4.298}, "HSE06": {"valence": -6.219, "conduction": -3.982}, "HSE06_with_spin_orbit_shift": {"valence": -6.212, "conduction": -3.998}}, "edges_in_this_cell's_zone": ["0.41 Å⁻¹ from Γ", "0.81 Å⁻¹ from Γ"], "gap_eV": 2.214, "least_direct_gap_eV": 2.674, "vacuum_rise_from_far_to_facing_side_eV": -0.0, "before_relaxing": {"symbols": ["Pd", "Pd", "S", "S", "S", "S"], "cell": [[5.4168, 0.0, 0.0], [0.0, 5.5388, 0.0], [0.0, 0.0, 15.3176]], "positions": [[0.0, 0.0, 7.6588], [2.7084, 2.7694, 7.6588], [2.112552, -0.636962, 7.0], [-2.112552, 0.636962, 8.3176], [0.595848, 2.132438, 7.0], [-0.595848, -2.132438, 8.3176]]}, "relaxed": {"symbols": ["Pd", "Pd", "S", "S", "S", "S"], "cell": [[5.40475, 0.0, 0.0], [0.0, 5.522563, 0.0], [0.0, 0.0, 15.2937]], "positions": [[0.0, 0.0, 7.64685], [2.702375, 2.761282, 7.64685], [2.150235, 4.914822, 7.0], [3.254515, 0.607741, 8.2937], [0.55214, 2.15354, 7.0], [4.85261, 3.369023, 8.2937]]}}, "alignment": "type II, with electrons in ZrS₂ and holes in PdS₂, 1.26 eV apart", "barriers_from_first_into_second_eV": {"electron": 0.958, "hole": -0.724}, "stack": {"principal_strains": [[0.009, 0.0005], [-0.0005, -0.0088]], "spacing_A": 3.112, "rigid_binding_meV_per_A2": 14.83, "rise_of_second_sheet_by_the_dipole_eV": -0.121, "before_relaxing": {"symbols": ["S", "Zr", "S", "S", "Zr", "S", "S", "Zr", "S", "S", "Zr", "S", "S", "Zr", "S", "S", "Zr", "S", "S", "Zr", "S", "S", "Zr", "S", "S", "Zr", "S", "S", "Zr", "S", "S", "Zr", "S", "S", "Zr", "S", "S", "Zr", "S", "S", "Zr", "S", "S", "Zr", "S", "Pd", "Pd", "S", "S", "S", "S", "Pd", "Pd", "S", "S", "S", "S", "Pd", "Pd", "S", "S", "S", "S", "Pd", "Pd", "S", "S", "S", "S", "Pd", "Pd", "S", "S", "S", "S", "Pd", "Pd", "S", "S", "S", "S"], "cell": [[11.040038, 0.0, 0.0], [-5.520019, 16.071552, 0.0], [0.0, 0.0, 21.57862]], "positions": [[3.680013, 10.714367, 7.0], [3.680013, 12.857241, 8.44146], [1.840006, 11.785805, 9.88292], [5.520019, 7.500057, 7.0], [5.520019, 9.642931, 8.44146], [3.680013, 8.571495, 9.88292], [7.360025, 4.285747, 7.0], [7.360025, 6.428621, 8.44146], [5.520019, 5.357184, 9.88292], [9.200032, 1.071436, 7.0], [9.200032, 3.21431, 8.44146], [7.360025, 2.142874, 9.88292], [0.0, 10.714367, 7.0], [-0.0, 12.857241, 8.44146], [-1.840006, 11.785805, 9.88292], [1.840006, 7.500057, 7.0], [1.840006, 9.642931, 8.44146], [-0.0, 8.571495, 9.88292], [3.680013, 4.285747, 7.0], [3.680013, 6.428621, 8.44146], [1.840006, 5.357184, 9.88292], [5.520019, 1.071436, 7.0], [5.520019, 3.21431, 8.44146], [3.680013, 2.142874, 9.88292], [1.840006, 13.928678, 7.0], [7.360025, 0.0, 8.44146], [-0.0, 15.000115, 9.88292], [-3.680013, 10.714367, 7.0], [-3.680013, 12.857241, 8.44146], [5.520019, 11.785805, 9.88292], [-1.840006, 7.500057, 7.0], [-1.840006, 9.642931, 8.44146], [7.360025, 8.571495, 9.88292], [0.0, 4.285747, 7.0], [-0.0, 6.428621, 8.44146], [-1.840006, 5.357184, 9.88292], [1.840006, 1.071436, 7.0], [1.840006, 3.21431, 8.44146], [-0.0, 2.142874, 9.88292], [-1.840006, 13.928678, 7.0], [3.680013, 0.0, 8.44146], [-3.680013, 15.000115, 9.88292], [5.520019, 13.928678, 7.0], [0.0, 0.0, 8.44146], [3.680013, 15.000115, 9.88292], [0.31, 10.884368, 13.93177], [3.07001, 8.205776, 13.93177], [5.222558, 8.753057, 14.57862], [0.917461, 7.658495, 13.28492], [2.462548, 10.337087, 14.57862], [3.677471, 6.074465, 13.28492], [5.830019, 10.884368, 13.93177], [-2.450009, 8.205776, 13.93177], [-0.297461, 8.753057, 14.57862], [6.43748, 7.658495, 13.28492], [-3.057471, 10.337087, 14.57862], [9.19749, 6.074465, 13.28492], [0.31, 5.527184, 13.93177], [3.07001, 2.848592, 13.93177], [5.222558, 3.395873, 14.57862], [0.917461, 2.301311, 13.28492], [2.462548, 4.979903, 14.57862], [3.677471, 0.717281, 13.28492], [5.830019, 5.527184, 13.93177], [8.590029, 2.848592, 13.93177], [-0.297461, 3.395873, 14.57862], [6.43748, 2.301311, 13.28492], [7.982567, 4.979903, 14.57862], [9.19749, 0.717281, 13.28492], [0.31, 0.17, 13.93177], [-2.450009, 13.56296, 13.93177], [-0.297461, 14.11024, 14.57862], [6.43748, 13.015679, 13.28492], [-3.057471, 15.694271, 14.57862], [-1.842548, 11.431649, 13.28492], [5.830019, 0.17, 13.93177], [3.07001, 13.56296, 13.93177], [5.222558, 14.11024, 14.57862], [0.917461, 13.015679, 13.28492], [2.462548, 15.694271, 14.57862], [3.677471, 11.431649, 13.28492]]}, "relaxed": {"symbols": ["S", "Zr", "S", "S", "Zr", "S", "S", "Zr", "S", "S", "Zr", "S", "S", "Zr", "S", "S", "Zr", "S", "S", "Zr", "S", "S", "Zr", "S", "S", "Zr", "S", "S", "Zr", "S", "S", "Zr", "S", "S", "Zr", "S", "S", "Zr", "S", "S", "Zr", "S", "S", "Zr", "S", "Pd", "Pd", "S", "S", "S", "S", "Pd", "Pd", "S", "S", "S", "S", "Pd", "Pd", "S", "S", "S", "S", "Pd", "Pd", "S", "S", "S", "S", "Pd", "Pd", "S", "S", "S", "S", "Pd", "Pd", "S", "S", "S", "S"], "cell": [[11.040038, 0.0, 0.0], [-5.520019, 16.071552, 0.0], [0.0, 0.0, 21.430075]], "positions": [[3.612404, 10.652059, 7.068095], [3.617709, 12.811164, 8.464219], [1.773802, 11.757473, 9.910495], [5.425049, 7.450135, 7.107525], [5.458657, 9.6006, 8.510829], [3.621747, 8.556046, 9.996756], [7.278024, 4.261992, 7.040934], [7.300394, 6.391049, 8.494675], [5.494387, 5.297609, 9.972917], [9.138741, 1.019943, 7.023756], [9.137343, 3.171129, 8.436207], [7.322304, 2.088228, 9.885634], [-0.038711, 10.669988, 7.044933], [-0.063372, 12.82349, 8.454191], [-1.905, 11.758572, 9.862355], [1.804067, 7.450303, 7.117203], [1.774455, 9.598873, 8.522025], [-0.090562, 8.543168, 9.928801], [3.612242, 4.288092, 7.1056], [3.617937, 6.39052, 8.602179], [1.74505, 5.301332, 9.9875], [5.447237, 1.044532, 7.060443], [5.459393, 3.179101, 8.491073], [3.623194, 2.114984, 9.931842], [1.780902, 13.891984, 7.028839], [7.299106, -0.043982, 8.469202], [-0.054275, 14.953525, 9.92064], [7.277499, 10.670316, 7.039239], [-3.741793, 12.82627, 8.443236], [5.463881, 11.759198, 9.899613], [-1.89804, 7.452538, 7.053243], [-1.90198, 9.608774, 8.451008], [7.320051, 8.540092, 9.915293], [-0.038858, 4.265912, 7.051868], [-0.066371, 6.390932, 8.511692], [-1.908799, 5.287867, 9.901752], [1.784729, 1.049339, 7.070333], [1.774331, 3.180746, 8.505701], [-0.093419, 2.092955, 9.896133], [-1.900211, 13.924256, 7.036396], [3.617506, -0.032316, 8.507759], [-3.749574, 14.951035, 9.920002], [5.451103, 13.899428, 7.029043], [-0.066494, -0.041124, 8.479143], [3.614193, 14.942518, 9.912948], [0.391722, 10.925181, 13.665196], [3.151597, 8.258657, 13.73925], [5.286353, 8.813353, 14.425835], [0.998238, 7.697818, 13.122463], [2.551125, 10.423784, 14.319648], [3.760533, 6.106416, 13.131082], [5.911647, 10.923465, 13.685088], [-2.369202, 8.263072, 13.801188], [-0.205209, 8.815591, 14.425413], [6.51873, 7.701152, 13.152681], [-2.993176, 10.409204, 14.438001], [-1.763364, 6.129387, 13.165748], [0.392516, 5.565984, 13.780656], [3.156309, 2.902349, 13.736992], [5.306767, 3.40931, 14.428629], [1.016021, 2.395602, 13.049609], [2.542403, 5.024745, 14.44637], [3.740356, 0.778933, 13.001797], [5.911061, 5.562983, 13.792327], [8.668676, 2.908242, 13.671788], [-0.226997, 3.414069, 14.390214], [6.494252, 2.408478, 13.022443], [8.059903, 5.010881, 14.451486], [9.290367, 0.812048, 12.894438], [0.38967, 0.226637, 13.574633], [-2.367204, 13.603971, 13.626148], [-0.201265, 14.159103, 14.238261], [6.535997, 13.037489, 12.963022], [-2.996377, 15.732898, 14.286829], [-1.779539, 11.432443, 13.073771], [5.908068, 0.226019, 13.564731], [3.145866, 13.601001, 13.489051], [5.273995, 14.160151, 14.195353], [0.97189, 13.043481, 12.90422], [2.548478, 15.738174, 14.154027], [3.770538, 11.426249, 12.942329]]}}, "run_times": ["relaxation in r²SCAN+rVV10, in our DFT code (81 atoms): 51 s on 16 vCPUs (AMD EPYC).", "single point in r²SCAN+rVV10, in our DFT code, 2 runs (45 to 81 atoms): 19 to 23 s each on 16 vCPUs (AMD EPYC).", "single point in r²SCAN+rVV10, in our DFT code (36 atoms): 31 s on 8 vCPUs (AMD EPYC)."]}